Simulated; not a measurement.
{"formula": "BaAg2BiP", "space_group": "P4/nmm", "property": "surface energy and work function", "of": {"face": "(1 0 0)", "termination": "BaAg2BiP, with BaAg2BiP at 2.32 Å beneath it as cut"}, "method": {"name": "r²SCAN+rVV10 on a slab", "program": "dft", "known_error": "In our r²SCAN tests, work functions were 0.2 eV too low on average and up to 0.7 (37 faces of 16 crystals), and five elements' mean surface energies within 21% of measurement; compounds' are untested."}, "notes": ["The surface stress is rough: in our test on one face of a metal, it went from 0.8 to 1.9 N/m with the mesh and the thickness.", "The cut breaks 11.2 Ba–Ag (3.40 to 3.56 Å), 7.5 Ba–P (3.47 Å), 3.7 Ag–Ag (3.29 Å), 3.7 Ag–Bi (3.00 Å), 3.7 Ag–P (2.70 Å), 3.7 Ba–Bi (4.00 Å) and 3.7 Bi–Bi (3.29 Å) bonds per nm², for the two new faces together.", "The slab is bare and stoichiometric. A learned potential (PET-OMat) chose its cut and starting positions, from which r²SCAN+rVV10 relaxed it. A reconstruction may have been missed, and no other thickness was tried.", "The values leave out spin–orbit coupling."], "caution": "Some of these results are doubtful; see the notes after them.", "values": {"surface_energy_J_per_m2": 0.72, "work_function_eV": 3.61, "tensile_surface_stress_averaged_over_directions_N_per_m": 1.3, "outer_atoms_move_out_from_slab_middle_A": {"Ba": -0.2, "Ag": {"least": 0.0, "greatest": 0.53}, "Bi": 0.19, "P": -0.14}}, "structure": {"origin_choice": 2, "cell": {"a": 4.65, "c": 11.474}, "sites": [["Ba", "2c", 0.25, 0.25, 0.2159], ["Ag", "2a", 0.75, 0.25, 0], ["Ag", "2c", 0.25, 0.25, 0.6659], ["Bi", "2b", 0.75, 0.25, 0.5], ["P", "2c", 0.25, 0.25, 0.8797]], "relaxed_in": "r²SCAN+rVV10", "starting_structure": "a calculated one from the Open Quantum Materials Database", "slab": {"atoms": 30, "thickness_A": 13.9, "surface_cell": {"a": 4.65, "b": 11.47, "gamma": 90.0}}}, "ground_state": {"method": "r²SCAN+rVV10", "program": "dft", "energy_above_hull_meV_per_atom": 37, "magnetic_order": "none"}, "notes_on_the_results": {"notes": ["Relaxing moves Ag atoms by up to 1.1 Å, so the values are of a face that has rearranged, and may no longer end as it was cut."]}, "run_times": {"this_property": ["The learned potential PET-OMat, first guess at the structure, which DFT may not use (10 atoms): 8 s on 4 vCPUs (AMD EPYC).", "The learned potential PET-OMat, screening and relaxations of candidate slabs, 3 runs (at most 112 atoms): from 30 s (1 face) to 4.7 min (13 faces) on 16 vCPUs, summing to 5.8 min.", "r²SCAN+rVV10 relaxation in a fixed cell, 4 runs (cell with vacuum): from 28 s (20 atoms, 36 k-points, 5 steps) to 81 s (30 atoms, 32 k-points, 6 steps) on 16 vCPUs, summing to 3.5 min.", "r²SCAN+rVV10 single point, 8 runs: from 17 s (10 atoms, 840 k-points) to 49 s (20 atoms, 72 k-points, cell with vacuum) on 16 vCPUs, summing to 4.4 min.", "Together these used 3.7 vCPU-hours.", "These runs were for 4 cuts of its faces together."]}}